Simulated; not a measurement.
{"fragment": "SiHCl2", "formula": "SiHCl2", "covered_by": "I*, 7 in the cell, or 5.6 a nm²", "face": "tetragonal MoSi₂(112)", "about": "Part of a network of reactions for the thermal atomic layer deposition of MoSi2 on itself. The slab was cut from the crystal at rev-vdW-DF2's lattice (a = 3.215, c = 7.867 Å), and is 8.3 Å thick, with its lowest 57% of atoms held and Si outermost. In rev-vdW-DF2 it had the lowest surface energy of 19 endings of 9 low-index faces that aren't polar, each in its smallest cell, at chemical potentials midway between those of the film's equilibria with its two neighbouring solids. In rev-vdW-DF2's tests of this slab with Cl, CO and an adatom, a finer k-mesh than the energies' moved an energy of adsorption by up to 0.02 eV (1.8%), a wider cell (where the site was the same) by 0.03 eV (2.3%), and more held layers by 0.09 eV (7.4%), where the percentages are of those energies' mean size. Its outer atoms shift off their symmetric places, in patterns that lie within 0.02 eV a cell of one another. The film is taken to be this form of the crystal, though it may grow in another, or be amorphous.", "method": "Plane-wave PAW DFT in our DFT code. rev-vdW-DF2 made the structures and vibrations, from starts that learned potentials proposed, and r²SCAN+rVV10, optB88-vdW and RPBE are single points on those structures. optB88-vdW is close kin to rev-vdW-DF2, so their agreement shows little. RPBE has no dispersion, so it binds large fragments too weakly, to the slab and to each other. A star marks what is adsorbed. Energies are electronic, with no zero-point energy unless they say so. PET-MAD ran with D3 dispersion. The slab is Mo24Si60, with its lowest 48 atoms held, in a cell of 1.24 nm² by 25 Å, with a dipole correction. Its k-mesh is 2×2 shifted for structures and 3×3 for energies, which are extrapolated from a Gaussian smearing of 0.2 eV. Each energy had a search for lower electronic states. rev-vdW-DF2's also tested for a magnet, and the other methods have spin only where it found one. In a bond or a structure the slab's atoms are marked (s) and the layer's (l), and z is from the slab's highest atom under the layer alone. Atoms count as bonded within 1.22 times the sum of their covalent radii plus 0.1 Å, and hollows of different stacking aren't told apart. Wavenumbers are with the slab held still, so by the reduced mass the stretch of a bond to one of its atoms is too low, by up to about half where that atom is much the lighter. The layer is held still too, so the stretch of a heavy atom's bond to one of its light atoms can be several times too low. The layer's copies are spectators, and whatever the equation names is added to them. Every structure has that same count, which stay whole on the slab but are arranged anew, and its energy is taken against the layer alone, as its own search arranged it, which needn't be the lowest way. What is added can squeeze the spectators into the rest of a small cell, which can cost more than on a wide face at this coverage. Only a metal atom that is added, bare or in a complex, may bond to spectators, and not if one of its ligands is their like. Any other bond to one counts as another species, and so as another step. Whether such a layer would form, or last at a process's temperature, isn't tested here.", "the_layer_alone_in_rev-vdW-DF2": {"copies_by_their_bonds": {"I to 1 Si": 6, "I to 1 Mo and 2 Si": 1}, "it_rebuilds_the_face": "It moves atoms of the slab by up to about 1.0 Å."}, "known_errors": ["Against 9 binding energies of H, O and small molecules on Ru, Rh and Ir, derived from measurements, the mean absolute error was 0.33 eV (29% of the mean size) in rev-vdW-DF2, 0.49 (43%) in r²SCAN+rVV10, 0.33 (29%) in optB88-vdW and 0.29 (25%) in RPBE. In rev-vdW-DF2, all of them were too strong. RPBE's error is mostly that of NH₃ and two alkanes, which it binds too weakly or not at all. In rev-vdW-DF2, 7 differences between them of over 0.2 eV (0.61 on average) were 25% off, and 100% had the right sign. So rev-vdW-DF2 missed our pass mark (0.2 eV and 25%, with differences under 50% off and 85% right in sign). Trends between faces are barely tested. No measured case had a halogen, a precursor or a large ligand, or was on Mo or a compound.", "That check is of clean faces. Among spectators only two values were checked, water's binding among O on Ru and CO's barrier to burning among O on Rh (with 0.44 of a layer, against the measured 0.5), and the mean absolute error was 0.18 eV (20% of the mean size) in rev-vdW-DF2, 0.33 (37%) in r²SCAN+rVV10, 0.18 (21%) in optB88-vdW and 0.27 (30%) in RPBE. These are too few for a pass.", "A lower arrangement may exist. A fragment that is no step's reactant has seldom had such a start.", "Of 161 random states and tops on covered faces, a search twice as long from another seed found one lower by over 0.1 eV for 29 (18%), by 1.12 eV at most, and only a higher one for 25. It found one for 1 of the 2 that had none.", "In 14 random cases with no spin in the narrower cells, VASP's r²SCAN+rVV10 gave the saddles' heights over their two ends within 0.008 eV of this program's on average (1.0% of their mean size), and 0.04 eV at worst."], "search": "The learned potential PET-MAD relaxed 124 starts, and then 64 changes to the lowest. Some were set aside, as it bonded to a spectator (21 starts); a spectator rose out of contact with the slab (11 starts); one of the slab's atoms left its site (8 starts); it broke up (2 starts); two spectators came within bonding distance (2 starts). Another learned potential relaxed the lowest again. DFT relaxed 5 of the proposed structures.", "reaction": "2 HCl(g) + SiH4(g) → SiHCl2* + 2.5 H2(g)", "its_energy_eV": {"covered": {"rev-vdW-DF2": -1.55, "r²SCAN+rVV10": -1.66, "optB88-vdW": -1.63, "RPBE": 0.17, "range": "1.83 eV, 146% of their mean size (0.11 eV without RPBE)", "signs": "differ, but only by RPBE's"}, "clean": {"rev-vdW-DF2": -2.61, "r²SCAN+rVV10": -2.74, "optB88-vdW": -2.72, "RPBE": -1.91}}, "rise_from_the_clean_face_eV": {"rev-vdW-DF2": 1.06, "r²SCAN+rVV10": 1.08, "optB88-vdW": 1.1, "RPBE": 2.08, "range": "1.02 eV, 77% of their mean size (0.04 eV without RPBE)", "signs": "agree"}, "in_rev-vdW-DF2": {"bonded": "Si to 1 Si", "bonded_on_the_clean_face": "Si to 1 Si", "bonds_to_the_slab_Å": {"Si2–Si(s)": [2.37]}, "own_bonds_Å": {"Cl1–Si2": 2.08, "Si2–H3": 1.49, "Si2–Cl4": 2.08}, "bader_charge_e": -0.16, "bader_charges_e": {"Cl1": -0.75, "Si2": 1.97, "H3": -0.62, "Cl4": -0.76}, "work_function_eV": {"the_layer_alone": 5.22, "with_it": 5.15}, "wavenumbers_cm-1": "45 71 98 109 121 192 289 469 510 676 740 2175", "to_the_nearest_spectators_Å": ["Si2–I(l) 3.47", "Cl4–I(l) 3.55", "Cl4–I(l) 3.56"], "structure_Å": "Cl1 0.00 0.00 2.92; Si2 0.54 1.82 2.09; H3 0.17 2.93 3.00; Cl4 2.63 1.79 2.08; Si(s) 0.06 1.95 -0.23; I(l) -2.87 2.43 2.33; I(l) 3.82 -1.54 2.22; I(l) 3.30 5.29 2.24"}, "doubts": ["Some of these results are doubtful; see the notes after them."], "notes_on_the_results": {"doubts": ["SiHCl2*, with the layer, moves an atom of the slab by about 0.83 Å, so it doesn't simply lie on the face as that was cut.", "In rev-vdW-DF2 1 of 5 starts of SiHCl2* on the clean face didn't stay as they were. The lowest of those became SiHCl* + Cl*, 0.03 eV below the given state, which may be short-lived."]}, "run_times": ["a search for a fragment's layers with the learned potential PET-MAD (102 atoms): 2,400 s on 16 vCPUs (AMD EPYC).", "anneals by molecular dynamics, and relaxations with a learned potential, and not DFT (91 atoms): 99 s on one shared H100.", "relaxations with a learned potential, and not DFT, 2 runs (91 to 95 atoms): 2 s each on one shared H100.", "rev-vdW-DF2 relaxation of a slab in our DFT code, 10 runs (91 to 95 atoms): 82 to 159 s each on 16 vCPUs (AMD EPYC, Intel Xeon).", "rev-vdW-DF2 single point on a slab in our DFT code, with a search for lower electronic states, 3 runs (91 to 95 atoms): 75 to 329 s each on 16 vCPUs (AMD EPYC, Intel Xeon).", "a search for a fragment's poses with the learned potential PET-MAD (88 atoms): 485 s on 16 vCPUs (AMD EPYC).", "a search for a fragment's poses among spectators with the learned potential PET-MAD (95 atoms): 738 s on 16 vCPUs (Intel Xeon).", "r²SCAN+rVV10 single point on a slab in our DFT code, with a search for lower electronic states, 2 runs (91 to 95 atoms): 192 to 274 s each on 16 vCPUs (AMD EPYC, Intel Xeon).", "optB88-vdW single point on a slab in our DFT code, with a search for lower electronic states, 2 runs (91 to 95 atoms): 60 to 100 s each on 16 vCPUs (AMD EPYC, Intel Xeon).", "RPBE single point on a slab in our DFT code, with a search for lower electronic states, 2 runs (91 to 95 atoms): 33 to 61 s each on 16 vCPUs (AMD EPYC).", "rev-vdW-DF2 force constants of an adsorbate by finite differences in our DFT code (95 atoms): 457 s on 16 vCPUs (AMD EPYC)."]}